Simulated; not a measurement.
{"formula": "RbIn3Cr2O8(OH)6", "space_group": "R-3m", "property": "Seebeck coefficient against doping and temperature", "of": {"carriers": "electrons"}, "method": {"name": "Boltzmann equation at a constant relaxation time, on r²SCAN's bands with spin–orbit coupling", "program": "The DFT code and BoltzTraP2 26.3.1", "known_error": "In our only tests with gaps over 1 eV in r²SCAN, on three oxides and TiCoSb, whose gaps reach 2.2 eV, it fell short of all 14 measured coefficients, typically by a third."}, "notes": ["BoltzTraP2 interpolated the bands from 32 k-points that symmetry leaves distinct, and misses further points near the edges by about 2 meV.", "Each mass is that of one parabolic band with as many electrons and the same conductivity or Seebeck coefficient.", "The values without an axis are for grains of all orientations side by side.", "While one sign of carrier conducts, the coefficient depends on how the relaxation time changes with energy, and not on its length. The second set of values has scattering in proportion to the density of states, which in doped crystals missed measurements by more, nearly always falling short, and sometimes had the wrong sign.", "Doping only moves the Fermi level in the static crystal's bands, which is crude at 10²¹ per cm³. Phonon drag and polarons are left out, and whether the crystal can be so doped or so heated isn't calculated.", "The remaining notes are on the crystal's structure and ground state.", "In a chromate or an alkali metal's vanadate, the gap in r²SCAN can be too wide, as four were by 15 to 23% in our tests."], "caution": "Some of these results are doubtful; see the notes after them.", "structure": {"cell": {"a": 7.836, "c": 18.055}, "sites": [["Rb", "3a", 0, 0, 0], ["In", "9d", 0.5, 0, 0.5], ["Cr", "6c", 0, 0, 0.3142], ["O", "6c", 0, 0, 0.4041], ["O", "18h", 0.1137, 0.8863, 0.7181], ["O", "18h", 0.128, 0.872, 0.1349], ["H", "18h", 0.1385, 0.8615, 0.5512]], "relaxed_in": "r²SCAN", "starting_structure": "a calculated one from the Materials Cloud three-dimensional crystals database, as copied in the data set Massive Atomic Diversity"}, "values": {"net_doping_per_cm3": [1e+18, 1e+19, 1e+20, 1e+21], "seebeck_coefficient_microvolt_per_K": {"300 K": [-773, -575, -376, -177], "600 K": [-818, -619, -421, -221], "900 K": [-839, -641, -442, -242]}, "seebeck_coefficient_with_scattering_by_density_of_states_microvolt_per_K": {"300 K": [-756, -557, -359, -164], "600 K": [-808, -610, -411, -212], "900 K": [-831, -633, -434, -234]}, "seebeck_coefficient_by_axis_microvolt_per_K": {"a": {"300 K": [-777, -578, -379, -178], "600 K": [-822, -624, -425, -225], "900 K": [-845, -647, -448, -249]}, "c": {"300 K": [-770, -571, -373, -175], "600 K": [-812, -614, -415, -214], "900 K": [-830, -632, -433, -232]}}, "conductivity_over_relaxation_time_1e18_per_ohm_m_s": {"300 K": [0.0034, 0.034, 0.34, 3.1], "600 K": [0.0021, 0.021, 0.21, 2.0], "900 K": [0.0015, 0.015, 0.15, 1.4]}, "conductivity_over_relaxation_time_by_axis_1e18_per_ohm_m_s": {"a": {"300 K": [0.0028, 0.028, 0.28, 2.6], "600 K": [0.0018, 0.018, 0.18, 1.7], "900 K": [0.0013, 0.013, 0.13, 1.2]}, "c": {"300 K": [0.0047, 0.046, 0.46, 4.2], "600 K": [0.0028, 0.028, 0.28, 2.6], "900 K": [0.0019, 0.019, 0.19, 1.8]}}, "fermi_level_above_the_conduction_band_bottom_eV": {"300 K": [-0.19, -0.13, -0.07, 0.0], "600 K": [-0.42, -0.3, -0.18, -0.05], "900 K": [-0.67, -0.49, -0.31, -0.12]}, "conductivity_mass_in_electron_masses": {"300 K": [8.2, 8.2, 8.3, 9.0], "600 K": [13, 13, 13, 14], "900 K": [19, 19, 19, 20]}, "seebeck_mass_in_electron_masses": {"300 K": [8.7, 8.7, 8.7, 7.8], "600 K": [6.2, 6.1, 6.1, 5.7], "900 K": [4.8, 4.8, 4.8, 4.6]}, "highest_power_factor_over_relaxation_time_1e10_W_per_m_K2_s": {"300 K": 9.8, "600 K": 9.6, "900 K": 8.1}, "doping_at_that_power_factor_per_cm3": {"300 K": 9e+20, "600 K": 1e+21, "900 K": 1e+21}, "seebeck_coefficient_at_that_power_factor_microvolt_per_K": {"300 K": -190, "600 K": -221, "900 K": -242}, "gap_of_these_bands_eV": 2.96}, "ground_state": {"method": "r²SCAN", "program": "dft", "energy_above_hull_meV_per_atom": 1, "magnetic_order": "none"}, "notes_on_the_results": {"notes": ["The electrons are so heavy that they may hop rather than move in bands, which the calculation assumes.", "The bands have a gap of 2.96 eV, against a gap of 2.97 eV without spin–orbit coupling.", "Within 0.3 eV of their bottom, the conduction bands have minima at Γ (one valley, shared by 2 bands), at the zone-boundary point k = (0.5, 0, 0.5) (one valley, 0.15 eV higher) and at the zone-boundary point k = (0.5, 0, 0.5) (one valley, 0.19 eV higher). Here k is in the reciprocal axes of the conventional cell. Valleys with a barrier of under 15 meV between them count as one.", "The highest power factor is sought among the dopings of 10¹⁷ to 10²¹ per cm³ that give the coefficient the carriers' own sign, and leave the Fermi level within 0.5 eV of the gap. At 600 and 900 K it is still rising at one of those limits."]}, "run_times": {"this_property": ["r²SCAN+SOC single point with band energies, 2 runs (26 atoms, 3×3×3 k-mesh): 14 s (bands at 19 k-points) and 25 s (bands at 41 k-points) on 16 vCPUs (AMD EPYC).", "BoltzTraP2, band interpolation and Boltzmann transport (26 atoms, 18 bands, 32 irreducible k-points): 5 s on 4 vCPUs (AMD EPYC).", "BoltzTraP2, band interpolation and search for valleys (26 atoms, 18 bands, 32 irreducible k-points): 2 s on 4 vCPUs (AMD EPYC).", "Together these used 11 vCPU-minutes."]}}